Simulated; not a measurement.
{"fragment": "SiH2Cl2", "formula": "SiH2Cl2", "face": "W(110)", "about": "Part of a network of reactions for the thermal atomic layer deposition of W on itself. The slab was cut from the crystal at rev-vdW-DF2's lattice (a = 3.172 Å), and is 6.7 Å thick, with its lowest 50% of atoms held. In rev-vdW-DF2's tests of this slab with Cl, CO and an adatom, a finer k-mesh than the energies' moved an energy of adsorption by up to 0.04 eV (2.1%), a wider cell (where the site was the same) by 0.010 eV (0.5%), and more held layers by 0.02 eV (0.8%), where the percentages are of those energies' mean size.", "method": "Plane-wave PAW DFT. rev-vdW-DF2 made the structures and vibrations, from starts that learned potentials proposed, and r²SCAN+rVV10, optB88-vdW and RPBE are single points on those structures. optB88-vdW is close kin to rev-vdW-DF2, so their agreement shows little, and RPBE has no dispersion, so it binds large fragments too weakly. A star marks what is adsorbed. Each fragment is alone in its cell on a clean face, where a film that grows is crowded and rough. Energies are electronic, with no zero-point energy unless they say so. The slab is W64, with its lowest 32 atoms held, in a cell of 1.14 nm² by 25 Å, with a dipole correction. Its k-mesh is 3×3 for structures and 3×3 for energies, which are extrapolated from a Gaussian smearing of 0.2 eV. Each energy had a search for lower electronic states. rev-vdW-DF2's also tested for a magnet, and the other methods have spin only where it found one. Free molecules and solids were relaxed in rev-vdW-DF2 too, in cells and meshes of their own, and each method has one cutoff for them and the slab. Atoms count as bonded within 1.22 times the sum of their covalent radii plus 0.1 Å, and hollows of different stacking aren't told apart. Wavenumbers are with the slab held still, so by the reduced mass the stretch of a bond to one of its atoms is too low, by up to about half where that atom is much the lighter.", "search": "The learned potential PET-MAD relaxed 112 starts, which were made by bringing the free molecule down onto the face, and as that could put its centre on the slab, 48 more that were docked. It then tried 64 changes to the lowest. Another learned potential relaxed 144 more starts. DFT relaxed 3 of the proposed structures.", "known_errors": ["Against 9 binding energies of H, O and small molecules on Ru, Rh and Ir, derived from measurements, the mean absolute error was 0.33 eV (29% of the mean size) in rev-vdW-DF2, 0.49 (43%) in r²SCAN+rVV10, 0.33 (29%) in optB88-vdW and 0.29 (25%) in RPBE. In rev-vdW-DF2, all of them were too strong. RPBE's error is mostly that of NH₃ and two alkanes, which it binds too weakly or not at all. In rev-vdW-DF2, 7 differences between them of over 0.2 eV (0.61 on average) were 25% off, and 100% had the right sign. So rev-vdW-DF2 missed our pass mark (0.2 eV and 25%, with differences under 50% off and 85% right in sign). Trends between faces are barely tested. No measured case had a halogen, a precursor or a large ligand, or was on Mo or a compound.", "A random 75 early fragments were searched again, about three times as hard and from another seed. In rev-vdW-DF2 that found a state over 0.1 eV lower (3% of a mean formation energy) in 6 of them, by at most 0.8 eV. The larger ones among them had had about 50 to 65 starts on PET-MAD, where later ones have 112."], "first_starts_that_became_something_else_on_PET-MAD": {"SiHCl2* + H*": 41, "SiHCl* + Cl* + H*": 18, "SiH* + 2 Cl* + H*": 5, "SiH2* + 2 Cl*": 5, "others": 2}, "adsorption_energy_eV": {"reaction": "SiH2Cl2(g) → SiH2Cl2*", "rev-vdW-DF2": -2.74, "r²SCAN+rVV10": -3.16, "optB88-vdW": -2.56, "RPBE": -1.83, "range": "1.33 eV, 52% of their mean size (0.60 eV without RPBE)", "signs": "agree"}, "formation_energy_eV": {"reaction": "2 HCl(g) + SiH4(g) → SiH2Cl2* + 2 H2(g)", "rev-vdW-DF2": -4.33, "r²SCAN+rVV10": -4.83, "optB88-vdW": -4.21, "RPBE": -3.26, "range": "1.57 eV, 38% of their mean size (0.62 eV without RPBE)", "signs": "agree"}, "desorption": {"about": "Whole, by detailed balance with an ideal gas, assuming that every collision sticks with no barrier, on 15 sites a nm². It may react sooner. The adsorbate's atoms vibrate harmonically on a rigid slab, with imaginary modes and those under 50 cm⁻¹ raised to that, which understates the entropy of what is loosely bound.", "°C": [200, 300, 400], "rev-vdW-DF2_zero_point_change_on_adsorbing_eV": -0.04, "free_energy_of_adsorption_at_10_Pa_eV": {"rev-vdW-DF2": [-1.48, -1.22, -0.97], "r²SCAN+rVV10": [-1.91, -1.65, -1.39], "optB88-vdW": [-1.31, -1.05, -0.79], "RPBE": [-0.58, -0.31, -0.06]}, "log10_rate_constant_per_s": {"rev-vdW-DF2": [-11.9, -6.9, -3.4], "r²SCAN+rVV10": [-16.4, -10.6, -6.6], "optB88-vdW": [-10.0, -5.3, -2.1], "RPBE": [-2.2, 1.1, 3.4], "range": [14.2, 11.7, 10.0], "range_without_RPBE": [6.4, 5.3, 4.5]}}, "in_rev-vdW-DF2": {"bonded": "Si to 4 W; H to 1 W (×2); Cl to 1 W", "bonds_to_the_slab_Å": {"Si2–W(s)": [2.51, 2.51, 2.9, 3.06], "H3–W(s)": [1.83], "H4–W(s)": [1.83], "Cl5–W(s)": [2.61]}, "own_bonds_Å": {"Cl1–Si2": 2.07, "Si2–H3": 1.73, "Si2–H4": 1.73, "Si2–Cl5": 2.26}, "bader_charge_e": -0.8, "bader_charges_e": {"Cl1": -0.72, "Si2": 1.58, "H3": -0.49, "H4": -0.49, "Cl5": -0.67}, "work_function_eV": {"clean": 5.02, "with_it": 5.14}, "d_band_centre_of_the_bonded_atoms_when_clean_eV": 0.0, "largest_move_of_a_slab_atom_Å": 0.09, "wavenumbers_cm-1": "57 75 104 134 164 231 260 305 472 489 539 978 1028 1594 1600", "structure_Å": "Cl1 0.00 0.00 3.77; Si2 -0.83 0.59 1.97; H3 -1.91 -0.77 1.86; H4 0.09 2.05 1.86; Cl5 -2.59 1.83 2.68; W(s) -2.63 1.86 0.07; W(s) -1.68 -0.79 0.04; W(s) 0.19 1.85 0.04; W(s) 1.10 -0.78 0.02"}, "doubts": ["Some of these results are doubtful; see the notes after them."], "notes_on_the_results": {"doubts": ["In DFT 1 of its 3 starts didn't stay whole, and the lowest of those became SiHCl2* + H*, so this minimum may be a high and short-lived one, whose energy is no guide to how strongly the face binds it."]}, "run_times": ["a search for a fragment's poses with the learned potential PET-MAD (69 atoms): 367 s on 16 vCPUs (AMD EPYC).", "relaxations with a learned potential, and not DFT (69 atoms): 25 s on one shared H100.", "rev-vdW-DF2 relaxation of a slab, 4 runs (64 to 69 atoms): 78 to 325 s each on 16 vCPUs (Intel Xeon).", "rev-vdW-DF2 single point on a slab, with a search for lower electronic states, 3 runs (64 to 69 atoms): 122 to 322 s each on 16 vCPUs (AMD EPYC, Intel Xeon).", "r²SCAN+rVV10 single point on a slab, with a search for lower electronic states, 2 runs (64 to 69 atoms): 151 to 772 s each on 16 vCPUs (AMD EPYC, Intel Xeon).", "optB88-vdW single point on a slab, with a search for lower electronic states, 2 runs (64 to 69 atoms): 45 to 162 s each on 16 vCPUs (AMD EPYC, Intel Xeon).", "RPBE single point on a slab, with a search for lower electronic states, 2 runs (64 to 69 atoms): 29 to 105 s each on 16 vCPUs (AMD EPYC, Intel Xeon).", "rev-vdW-DF2 force constants of an adsorbate by finite differences in the DFT code (69 atoms): 1,073 s on 16 vCPUs (Intel Xeon)."]}